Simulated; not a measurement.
{"formula": "LiRuO4", "space_group": "Cmcm", "property": "Mössbauer parameters", "of": {"nucleus": "99Ru"}, "method": {"name": "r²SCAN", "program": "dft", "known_error": "In our tests its isomer shifts missed 11 measured ones by 0.06 mm/s on average, of a range of 1.9."}, "notes": ["The parameters are for atoms at rest. Velocities are for the γ ray of 89.4 keV. The coupling is eQVzz, for the excited level's tabulated quadrupole moment Q of +231 mb (Stone, IAEA, INDC(NDS)-0833, 2021).", "The hyperfine field rests on the calculated magnetic order, leaves out its orbital and dipolar parts, which can be as large, and isn't given as a value. In our tests on two oxides, with parallel spins, it was 0.9 and 2.9 times the measured one.", "The isomer shift is against Ru metal, from the density at the nucleus by a straight line that is fitted to the measured shifts of 11 sites. Four of those are complex ions, which we calculated in salts of our own choice. We haven't compared this nucleus's calculated couplings with measured ones.", "The gradients are those of the magnetic state, whose order, uneven filling of the orbitals or slight distortion can give a site a gradient or an asymmetry that the structure's symmetry forbids.", "The gradient at Ru depends on how its open d shell is filled, which spin–orbit coupling, left out here, can change. In our tests on four salts of Fe with nearly degenerate d orbitals, the splittings were mostly 1.6 to 3 times too large.", "Where the asymmetry is near 1, the signs and Vzz's axis say little.", "The remaining notes are on the crystal's structure and ground state.", "Without a U, r²SCAN can turn an insulating oxide or halide with moments into a metal.", "r²SCAN can give a metal moments that are too large, or that the real one lacks, and can choose the wrong order."], "caution": "The crystal's structure or ground state is in some doubt; see the notes after the results.", "values": {"sites": {"Ru": {"isomer_shift_mm_per_s": 0.75, "quadrupole_coupling_mm_per_s": 0.09, "Vzz_1e21_V_per_m2": 1.15, "asymmetry": 1.0, "contact_hyperfine_field_T": null}}}, "structure": {"cell": {"a": 5.68, "b": 8.475, "c": 6.34}, "sites": [["Li", "4a", 0, 0, 0], ["Ru", "4c", 0, 0.3577, 0.25], ["O", "8f", 0, 0.2436, 0.0275], ["O", "8g", 0.2481, 0.4777, 0.25]], "relaxed_in": "r²SCAN", "starting_structure": "a calculated one from the Alexandria database"}, "ground_state": {"method": "r²SCAN", "program": "dft", "energy_above_hull_meV_per_atom": 73, "magnetic_order": "ferromagnetic"}, "notes_on_the_results": {"notes": ["At Ru the asymmetry is so near 1 that the quadrupole coupling and Vzz have no sign.", "At Ru the calculation gives a contact hyperfine field of −17.7 T, counted as positive along the crystal's net spin moment.", "By Löwdin's projections, Ru's d orbitals hold 5.85 electrons, and dxy + dx²−y² − (dxz + dyz)/2 − dz² is −0.03, with z along the axis of Vzz. These counts move charge from anions to cations, so they compare only between sites with like neighbours, and to about 0.03 electron. A positive imbalance makes Vzz more positive, but uneven p orbitals, which aren't counted, often outweigh it.", "The remaining notes are on the crystal's structure and ground state.", "Learned potentials relaxed some other structures of this formula and put them higher, and DFT didn't calculate them, so one may still be lower.", "The ground state leaves out spin–orbit coupling, which is strong on Ru, and can change or remove the moments, and with them the order and any gap."]}, "run_times": {"this_property": ["r²SCAN single point with electric field gradients, 2 runs (12 atoms, spin-polarised): 22 s (576 k-points) and 40 s (1,210 k-points) on 16 vCPUs (Intel Xeon).", "r²SCAN single point (12 atoms, 576 k-points, spin-polarised): 17 s on 16 vCPUs (AMD EPYC).", "Together these used 21 vCPU-minutes."]}}